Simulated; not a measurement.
{"formula": "YCu2Ga3", "space_group": "C2/m", "property": "electric field gradients and quadrupole couplings", "method": {"name": "r²SCAN", "program": "dft", "known_error": "In our tests on 74 crystals, 83 quadrupole couplings of various elements lay typically 10% from the measured ones, and within 25% four times in five, though small ones can be far off."}, "notes": ["The gradients are for atoms at rest. Vzz is the tensor's principal value of largest size. A coupling is the size of eQVzz/h, for the isotope's tabulated quadrupole moment Q (Stone, IAEA, INDC(NDS)-0833, 2021). A site's number counts its element's sites in the structure's order."], "caution": "Some of these results are doubtful; see the notes after them.", "values": {"sites": {"Y1": {"Vzz_1e21_V_per_m2": 1.46, "asymmetry": 0.33}, "Y2": {"Vzz_1e21_V_per_m2": -2.57, "asymmetry": 0.3}, "Cu1": {"Vzz_1e21_V_per_m2": 1.53, "asymmetry": 0.77, "Vzz_axis": "at 59° to its shortest bond (to Ga)", "isotope": "63Cu", "quadrupole_coupling_size_MHz": 8.13, "highest_NQR_line_MHz": 4.45}, "Cu2": {"Vzz_1e21_V_per_m2": -1.98, "asymmetry": 0.07, "Vzz_axis": "at 31° to its shortest bond (to Ga)", "isotope": "63Cu", "quadrupole_coupling_size_MHz": 10.6, "highest_NQR_line_MHz": 5.28}, "Cu3": {"Vzz_1e21_V_per_m2": -0.58, "asymmetry": 0.81, "Vzz_axis": "at 39° to its shortest bond (to Ga)", "isotope": "63Cu", "quadrupole_coupling_size_MHz": 3.06, "highest_NQR_line_MHz": 1.69}, "Ga1": {"Vzz_1e21_V_per_m2": 5.03, "asymmetry": 0.36, "isotope": "69Ga", "quadrupole_coupling_size_MHz": 20.8, "highest_NQR_line_MHz": 10.6}, "Ga2": {"Vzz_1e21_V_per_m2": 7.49, "asymmetry": 0.26, "isotope": "69Ga", "quadrupole_coupling_size_MHz": 31.0, "highest_NQR_line_MHz": 15.7}, "Ga3": {"Vzz_1e21_V_per_m2": -3.86, "asymmetry": 0.2, "isotope": "69Ga", "quadrupole_coupling_size_MHz": 15.9, "highest_NQR_line_MHz": 8.03}, "Ga4": {"Vzz_1e21_V_per_m2": -1.13, "asymmetry": 0.74, "isotope": "69Ga", "quadrupole_coupling_size_MHz": 4.66, "highest_NQR_line_MHz": 2.53}, "Ga5": {"Vzz_1e21_V_per_m2": 4.59, "asymmetry": 0.05, "isotope": "69Ga", "quadrupole_coupling_size_MHz": 19.0, "highest_NQR_line_MHz": 9.49}}}, "structure": {"cell": {"a": 15.972, "b": 4.025, "c": 9.571, "beta": 104.38}, "sites": [["Y", "2a", 0, 0, 0], ["Y", "4i", 0.1536, 0, 0.705], ["Cu", "4i", 0.2061, 0, 0.0862], ["Cu", "4i", 0.3532, 0, 0.5462], ["Cu", "4i", 0.489, 0, 0.2354], ["Ga", "2d", 0, 0.5, 0.5], ["Ga", "4i", 0.051, 0, 0.3557], ["Ga", "4i", 0.2188, 0, 0.3628], ["Ga", "4i", 0.3538, 0, 0.0613], ["Ga", "4i", 0.3647, 0, 0.8088]], "relaxed_in": "r²SCAN", "starting_structure": "a calculated one from the Alexandria database"}, "ground_state": {"method": "r²SCAN", "program": "dft", "energy_above_hull_meV_per_atom": 34, "magnetic_order": "none"}, "notes_on_the_results": {"notes": ["At Cu3, a coarser mesh of k-points changes the gradient by 18%.", "By Löwdin's projections, Cu1's d orbitals hold 9.70 electrons, and dxy + dx²−y² − (dxz + dyz)/2 − dz² is 0.00, with z along the axis of Vzz; Cu2's d orbitals hold 9.69 electrons, and dxy + dx²−y² − (dxz + dyz)/2 − dz² is −0.01, with z along the axis of Vzz; Cu3's d orbitals hold 9.69 electrons, and dxy + dx²−y² − (dxz + dyz)/2 − dz² is 0.00, with z along the axis of Vzz. These counts move charge from anions to cations, so they compare only between sites with like neighbours, and to about 0.03 electron. A positive imbalance makes Vzz more positive, but uneven p orbitals, which aren't counted, often outweigh it.", "At Y1, Y2, Ga1, Ga2, Ga3, Ga4 and Ga5, a coarser mesh of k-points may change the gradient by up to a quarter, or by 0.04 × 10²¹ V/m² where it is small.", "Where the asymmetry is near 1, Vzz's sign and axis say little."]}, "run_times": {"this_property": ["r²SCAN single point with electric field gradients, 2 runs (18 atoms): 22 s (384 k-points) and 41 s (768 k-points) on 16 vCPUs (AMD EPYC).", "r²SCAN single point (18 atoms, 384 k-points): 45 s on 16 vCPUs (AMD EPYC).", "Together these used 29 vCPU-minutes."]}}